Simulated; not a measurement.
{"formula": "La3SiBr3", "space_group": "I4_132", "property": "band gap", "method": {"name": "HSE06, without phonons or spin–orbit coupling", "program": "dft", "known_error": "In our tests HSE06 closed several narrow gaps, of up to 0.3 eV, and an optical one of 0.75 eV. A zero can also be false where the real crystal has a lower symmetry."}, "notes": ["The calculation keeps the crystal's symmetry, so it could miss a gap that needs orbitals or charges to order, or atoms to pair."], "values": {"band_gap_eV": 0.0}, "structure": {"cell": {"a": 12.17}, "sites": [["La", "24g", 0.125, 0.1163, 0.3663], ["Si", "8a", 0.125, 0.125, 0.125], ["Br", "24h", 0.125, 0.3821, 0.8679]], "relaxed_in": "r²SCAN+rVV10", "starting_structure": "a measured one from the Crystallography Open Database"}, "ground_state": {"method": "r²SCAN+rVV10", "program": "dft", "energy_above_hull_meV_per_atom": 0, "band_gap_eV": 0.0, "magnetic_order": "none"}, "run_times": {"this_property": ["HSE06 single point with band energies (28 atoms, 3×3×3 k-mesh, bands at 3 k-points): 1.7 min on 32 vCPUs (AMD EPYC)."]}}